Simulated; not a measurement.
{"title": "Pd dissolved in TaSi₂", "series": ["Guests in TaSi₂, between the sites", "Guests in TaSi₂, on the Si site", "Guests in TaSi₂, on the Ta site", "Pd in silicides, between the sites", "Pd in silicides, on a metal's site", "Pd in silicides, on a non-metal's site"], "method": "Plane-wave PAW DFT in our DFT code, in a neutral periodic cell of the ideal crystal, of fixed size, at 0 K, with no zero-point energy or spin–orbit coupling. The learned potential PET-OMat-S 1.0 proposed starting structures, and gives none of the values. r²SCAN relaxed them with quicker settings: a 2×2×2 k-mesh, a smearing of 0.2 eV, coarser grids, larger cores for a host's late metals, and plane waves that fade out around 390 eV. r²SCAN's energies are single points at those structures, on a 5×5×5 mesh (interpolated from a coarser one) with that cutoff at 390 eV and a search for lower electronic and magnetic states, and are extrapolated from a smearing of 0.1 eV to none. PBEsol, RPBE and optB86b-vdW gave single points on the coarse mesh, with spin only where r²SCAN has moments and with those structures stretched to each one's own lattice, and take r²SCAN's correction for the mesh. Tantalum has 13 valence electrons.", "definitions": "A solution energy is that of putting one guest atom in the crystal, and is positive where that costs energy. The guest comes from face-centred cubic Pd. A removed host atom goes to a reservoir at either of two limits. Each is where the host meets that pure element (body-centred cubic Ta; diamond-cubic Si) or, if that comes first, where the other element's vacancies cost nothing. Each method has its own limits, which are named as in r²SCAN. These are outer bounds, which ignore antisites, the host's other compounds and any that the guest would form. A relaxation volume is by how much the defect would swell the crystal at a fixed shape (which the bulk modulus also assumes), from the cell's pressure. The strain energy is roughly what that swelling would take off the solution energy, and hasn't been taken off. A route's highest saddle includes the making of any vacancy, and so is its activation energy in equilibrium, along its easiest direction. Routes and sites that aren't listed aren't compared, and may be lower.", "known_errors": "These solution energies haven't been checked against measurements. Interstitials' barriers in compounds haven't been checked against measurements. In compounds, activation energies were on average 51% off the measured ones, and 9 of 10 were too high. That misses our mark for the values. In tests, a final mesh 1.6 times as dense moved 9 solution energies by 0.03 eV on average (0.9% of their size, and 0.06 eV at most). Cells of twice the size moved 15 solution energies by 0.05 eV on average (1.4% of their size, and 0.19 eV at most). VASP in our DFT code's place moved 9 solution energies by 0.01 eV on average (0.3% of their size, and 0.03 eV at most).", "doubts": ["Some of these results are doubtful; see the notes after them."], "host": {"name": "TaSi₂", "structure": "CrSi₂ type", "space_group": "P6_222 (180)", "r²SCAN lattice constants, Å": [4.777, 4.777, 6.556], "r²SCAN bulk modulus, GPa": 196, "supercell": "162 sites, at least 13.11 Å from their images", "formation energy, eV per atom": {"r²SCAN": -0.46, "PBEsol": -0.58, "RPBE": -0.44, "optB86b-vdW": -0.45}, "r²SCAN mean Bader charges, e": {"Ta": 0.94, "Si": -0.47}, "r²SCAN chemical potentials, in eV from the pure elements'": {"Ta-rich": {"Ta": 0.0, "Si": -0.69}, "Si-rich": {"Ta": -1.38, "Si": 0.0}}}, "sites": {"on the Ta site": {"solution energy, eV": {"against pure Ta": {"r²SCAN": 2.15, "PBEsol": 1.81, "RPBE": 1.83, "optB86b-vdW": 1.84}, "Ta-rich": {"r²SCAN": 2.15, "PBEsol": 1.81, "RPBE": 1.83, "optB86b-vdW": 1.84}, "Si-rich": {"r²SCAN": 0.77, "PBEsol": 0.06, "RPBE": 0.5, "optB86b-vdW": 0.48}}, "agreement": "r²SCAN, PBEsol, RPBE and optB86b-vdW put its value against pure Ta from 1.81 to 2.15 eV, a spread of 16% of r²SCAN's value.", "in r²SCAN": {"guest's nearest atoms' distances, Å": {"Si": [2.6, 2.6, 2.6, 2.6, 2.76, 2.76, 2.76, 2.76, 2.91, 2.92], "Ta": [3.24, 3.24, 3.25, 3.25]}, "guest's Bader charge, e": -0.5, "guest's Bader volume, Å³": 16.4, "guest's moment, μB": 0.0, "relaxation volume, Å³": -0.7, "those distances in the perfect crystal, Å": {"Si": [2.6, 2.6, 2.6, 2.6, 2.72, 2.72, 2.72, 2.72, 2.83, 2.83], "Ta": [3.24, 3.24, 3.24, 3.24]}, "guest's distance from the site, Å": 0.0, "largest move of a host atom, Å": 0.09, "strain energy of the fixed cell, eV": 0.0, "atoms around the guest (x y z from it, Å)": "Si -1.20 0.64 -2.21; Si 1.21 -0.64 -2.21; Si -1.20 -0.64 2.22; Si 1.20 0.64 2.22; Si 2.41 -1.34 0.03; Si -2.41 1.34 0.03; Si 2.41 1.34 -0.02; Si -2.41 -1.34 -0.02; Si 0.00 -2.91 0.00; Si 0.00 2.92 0.00; Ta -1.20 -2.07 -2.19; Ta 1.20 2.07 -2.19; Ta -1.20 2.07 2.20; Ta 1.20 -2.07 2.20"}}, "on the Si site": {"solution energy, eV": {"against pure Si": {"r²SCAN": 0.72, "PBEsol": 0.76, "RPBE": 0.57, "optB86b-vdW": 0.59}, "Ta-rich": {"r²SCAN": 0.03, "PBEsol": -0.11, "RPBE": -0.1, "optB86b-vdW": -0.09}, "Si-rich": {"r²SCAN": 0.72, "PBEsol": 0.76, "RPBE": 0.57, "optB86b-vdW": 0.59}}, "agreement": "r²SCAN, PBEsol, RPBE and optB86b-vdW put its value against pure Si from 0.57 to 0.76 eV, a spread of 26% of r²SCAN's value.", "in r²SCAN": {"guest's nearest atoms' distances, Å": {"Si": [2.52, 2.52, 2.59, 2.68, 2.68, 3.16, 3.16, 3.26, 3.26], "Ta": [2.7, 2.7, 2.82, 2.82, 2.86]}, "guest's Bader charge, e": -0.85, "guest's Bader volume, Å³": 16.0, "guest's moment, μB": 0.0, "relaxation volume, Å³": 5.3, "those distances in the perfect crystal, Å": {"Si": [2.55, 2.55, 2.62, 2.83, 2.83, 3.15, 3.15], "Ta": [2.6, 2.6, 2.72, 2.72, 2.83]}, "guest's distance from the site, Å": 0.05, "largest move of a host atom, Å": 0.12, "strain energy of the fixed cell, eV": 0.01, "atoms around the guest (x y z from it, Å)": "Si -1.16 0.61 2.15; Si -0.04 -1.32 -2.15; Si -2.25 -1.30 0.00; Si 0.07 2.68 0.01; Si 2.36 -1.28 -0.01; Ta 0.00 1.43 -2.29; Ta 1.24 -0.72 2.29; Ta -2.44 1.41 -0.01; Ta 0.00 -2.82 0.00; Ta 2.48 1.43 0.00; Si -1.17 -1.98 2.17; Si -2.30 -0.03 -2.17; Si 2.42 -0.01 -2.18; Si 1.20 2.10 2.18"}}, "added, as an interstitial": {"solution energy, eV": {"r²SCAN": 3.09, "PBEsol": 3.03, "RPBE": 2.94, "optB86b-vdW": 2.91}, "agreement": "r²SCAN, PBEsol, RPBE and optB86b-vdW put it from 2.91 to 3.09 eV, a spread of 6% of r²SCAN's value.", "in r²SCAN": {"form": "The guest lies off the sites, 1.7 Å from the nearest.", "guest's nearest atoms' distances, Å": {"Si": [2.2, 2.2, 2.2, 2.2], "Ta": [2.72, 2.72, 2.73, 2.73]}, "guest's Bader charge, e": -2.33, "guest's Bader volume, Å³": 19.1, "guest's moment, μB": 0.0, "relaxation volume, Å³": 24.5, "atoms around the guest (x y z from it, Å)": "Si -1.36 1.07 -1.35; Si 1.36 -1.07 -1.35; Si 1.36 1.08 1.35; Si -1.36 -1.08 1.35; Ta -1.20 2.17 1.13; Ta 1.20 -2.17 1.13; Ta 1.20 2.17 -1.14; Ta -1.20 -2.17 -1.14", "strain energy of the fixed cell, eV": 0.16}}}, "compared": {"Ta-rich": {"lowest of these sites": {"r²SCAN": "Si site", "PBEsol": "Si site", "RPBE": "Si site", "optB86b-vdW": "Si site"}, "each route's highest saddle over the guest on its lowest site, eV": {"as an interstitial": {"r²SCAN": 4.54, "PBEsol": 4.55, "RPBE": 4.39, "optB86b-vdW": 4.41}, "by Ta vacancies": {"r²SCAN": 10.78, "PBEsol": 10.47, "RPBE": 9.89, "optB86b-vdW": 10.05}, "by Si vacancies": {"r²SCAN": 2.11, "PBEsol": 2.24, "RPBE": 1.88, "optB86b-vdW": 2.02}}, "lowest of these routes": {"r²SCAN": "by Si vacancies", "PBEsol": "by Si vacancies", "RPBE": "by Si vacancies", "optB86b-vdW": "by Si vacancies"}}, "Si-rich": {"lowest of these sites": {"r²SCAN": "Si site", "PBEsol": "Ta site", "RPBE": "Ta site", "optB86b-vdW": "Ta site"}, "each route's highest saddle over the guest on its lowest site, eV": {"as an interstitial": {"r²SCAN": 3.85, "PBEsol": 4.38, "RPBE": 3.79, "optB86b-vdW": 3.84}, "by Ta vacancies": {"r²SCAN": 7.33, "PBEsol": 6.81, "RPBE": 6.62, "optB86b-vdW": 6.76}, "by Si vacancies": {"r²SCAN": 2.8, "PBEsol": 3.81, "RPBE": 2.62, "optB86b-vdW": 2.81}}, "lowest of these routes": {"r²SCAN": "by Si vacancies", "PBEsol": "by Si vacancies", "RPBE": "by Si vacancies", "optB86b-vdW": "by Si vacancies"}}}, "notes_on_the_results": {"doubts": ["The route by Ta vacancies has doubts, which its own record lists."]}, "run_times": ["r²SCAN relaxation of the perfect supercell, in our DFT code (162 atoms): 145 s on 16 vCPUs (AMD EPYC).", "r²SCAN single points at the full cutoff, on the fine mesh with a search for lower electronic states, and on the coarse mesh, in our DFT code, 7 runs (162 to 163 atoms): 361 to 789 s each on 32 vCPUs (AMD EPYC, Intel Xeon).", "single points in PBEsol, RPBE, optB86b-vdW, in our DFT code, 4 runs (162 to 163 atoms): 173 to 1,013 s each on 8 vCPUs (AMD EPYC, Intel Xeon).", "relaxations of a reference crystal or molecule in each functional, in our DFT code, 8 runs (1 to 9 atoms): 5 to 43 s each on 8 vCPUs (AMD EPYC, Intel Xeon).", "a search for single sites' forms with the learned potential PET-OMat-S 1.0, which only proposes structures, 2 runs (162 atoms): 92 to 95 s each on 4 vCPUs (AMD EPYC).", "r²SCAN relaxations of one site, in our DFT code, 2 runs (162 atoms): 125 to 250 s each on 8 vCPUs (AMD EPYC).", "a search for forms and paths with the learned potential PET-OMat-S 1.0, which only proposes structures (163 atoms): 1,592 s on 8 vCPUs (AMD EPYC).", "a stretch of the search for the lowest path, which is many r²SCAN relaxations and elastic bands, in our DFT code, 5 runs (163 atoms): 830 to 3,411 s each on 16 vCPUs (AMD EPYC, Intel Xeon)."]}